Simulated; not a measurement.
{"formula": "As2Se3", "space_group": "Pnma", "property": "point defect", "of": {"defect": "Se vacancy", "site": ["Se", "4c", 0.2081, 0.25, 0.313]}, "method": {"name": "DD-RSH-CAM supercell at one k-point, with the atoms held where r²SCAN+rVV10 left them after a search in PBEsol, and corrected for its size", "program": "VASP 6.6.1, with our DFT code for the band gap and the permittivities, and pydefect 0.10.1 for the correction", "known_error": "Seven anion vacancies' levels were 0.2 eV from measured ones on average."}, "notes": ["Those differ slightly, which adds to the error of any difference between the runs, and can by itself fail a check.", "Only the nearest neighbours are listed, so longer bonds may be left out."], "caution": "Some of these results are doubtful; see the notes after them.", "structure": {"cell": {"a": 11.735, "b": 3.711, "c": 11.447}, "sites": [["As", "4c", 0.0521, 0.25, 0.1738], ["As", "4c", 0.3696, 0.25, 0.9599], ["Se", "4c", 0.0564, 0.25, 0.6239], ["Se", "4c", 0.2081, 0.25, 0.313], ["Se", "4c", 0.3675, 0.25, 0.5557]], "relaxed_in": "r²SCAN+rVV10", "starting_structure": "a calculated one from the Open Quantum Materials Database"}, "values": {"host_band_gap_eV": 1.21, "stable_charges": [2, 0], "further_charges_may_be_stable": true, "transition_levels": [{"charges": "+2/0", "above_valence_band_eV": 0.94, "below_conduction_band_eV": 0.27}]}, "ground_state": {"method": "r²SCAN+rVV10", "program": "our DFT code", "energy_above_hull_meV_per_atom": 34, "magnetic_order": "none"}, "notes_on_the_results": {"notes": ["The perfect crystal gains by a distortion that a defect or a carrier set off in another calculation, so it is probably unstable at 0 K, and these numbers are for the undistorted form.", "From another starting structure this defect rearranged the whole cell, so a lower form exists, its energies are upper limits, and its levels may be wrong.", "Charges from +2 to 0 were calculated, in a supercell of 60 atoms whose images lie 11.1 Å apart. There, at one mean-value k-point, away from Γ, VASP relaxed nine defect structures with PBEsol, and then, with r²SCAN+rVV10, the best at each charge that the defect held. A relaxation stops, often at its first step in the second functional, once it is predicted to gain under 4 meV more in the first or 8 meV in the second, and that gain is counted. One that runs out of steps may have up to 50 meV left. The size correction (after Kumagai and Oba) uses a static permittivity of 10 to over 200 by axis. Of two sites it is on the one that is lowest at a charge of +2, by 0.06 eV in PBEsol. Its other charges were started only there, and on another site its levels may differ.", "VASP then ran DD-RSH-CAM on three of the defect's structures and on the perfect cell, with the atoms held. Those are the states that were stable in r²SCAN or might become so, and the hybrid hasn't tested any other charge. The valence-band top is the perfect cell's highest level, moved by r²SCAN's step from its k-point to the true top, and the gap of 1.2 eV is DD-RSH-CAM's by our DFT code. DD-RSH-CAM's share of exact exchange falls from 100% at short range to 7% at long range, which is the inverse of the crystal's electronic permittivity, and is half way between at 0.4 Å.", "As the Fermi level rises through the gap, the defect's charge goes from +2 to 0. (+2/0) lies 0.94 eV above the valence-band top and 0.27 eV below the conduction-band bottom. It takes more than one electron at once (negative U), and there the charge +1 lies 0.26 eV higher by a hydrogen-like estimate. No negative state was found to be stable in the gap.", "Counting from the valence-band top, the study from r²SCAN+rVV10's energies, in HSE06's gap of 1.3 eV, has (+2/0) at 0.83 eV. That puts (+2/0) 0.44 eV below HSE06's conduction-band bottom.", "At a charge of +2, its 3 nearest As (at first 2.43 to 2.66 Å away) move by 0.2 to 0.8 Å outwards. At a charge of 0, one As atom nearby moves 1.0 Å towards the site, and then has 2 Se at 2.36 to 2.49 Å and 1 As at 2.62 Å.", "It didn't settle on every site, so a lower one may have been missed. No run was made at a negative charge, since the search stops where PBEsol shows no level of the defect's own for more electrons, so such a state isn't ruled out.", "The study in r²SCAN has these doubts, which the hybrid hasn't tested. With the Fermi level at the conduction-band bottom, As on Se's site and a distant vacancy of As together cost 2.4 eV less, so there this vacancy may turn into such a pair.", "The remaining notes are on the crystal's structure and ground state.", "The crystal lies 34 meV per atom above another structure of this formula, a measured one (COD 9011471) in space group P2_1/c, whose strongest bonds, judged by their lengths, form layers.", "At its size, the gap in r²SCAN+rVV10 is typically 20 to 40% too narrow, by our tests, and can be under half the real one."]}, "run_times": {"this_property": ["Our DFT code, r²SCAN DFPT permittivity and Born charges with their ground state (20 atoms, 48 k-points, 400-point k-mesh for the field's response in a reduced basis): 22 min on 16 vCPUs (AMD EPYC).", "Our DFT code, RPA@r²SCAN dielectric matrix at one q-point with its ground state (20 atoms, 3 k-points, 2,080 empty bands, 150 eV screening cutoff): 2.2 min on 16 vCPUs (AMD EPYC).", "Our DFT code, DD-RSH-CAM single point (20 atoms, 32 k-points): 2.8 min on 32 vCPUs (AMD EPYC).", "Our DFT code, DD-RSH-CAM's screened stand-in single point with band energies (20 atoms, 32 k-points, bands at 4 k-points): 4.2 min on 32 vCPUs (AMD EPYC).", "Our DFT code, r²SCAN single point, 2 runs (20 atoms): 15 s (16 k-points) and 38 s (90 k-points) on 4 vCPUs (AMD EPYC).", "Our DFT code, r²SCAN single point with band energies, 3 runs (20 atoms, 48 k-points): from 15 s (bands at 15 k-points) to 61 s (bands at 89 k-points) on 16 vCPUs, summing to 93 s.", "Our DFT code, r²SCAN single point with band energies (20 atoms, 48 k-points, bands at 4 k-points): 29 s on 4 vCPUs (AMD EPYC).", "Our DFT code, HSE06 single point with band energies (20 atoms, 32 k-points, bands at 4 k-points): 4.0 min on 32 vCPUs (AMD EPYC).", "Our DFT code, r²SCAN DFPT Γ-point phonons, permittivity and Born charges with their ground state (20 atoms, 48 k-points, 400-point k-mesh for the field's response in a reduced basis): 48 min on 16 vCPUs (AMD EPYC).", "Our DFT code, r²SCAN DFPT permittivity and Born charges with their ground state (20 atoms, 180 k-points, further k-points of its own for the field's response): 6.8 min on 16 vCPUs (AMD EPYC).", "Our DFT code, r²SCAN DFPT Γ-point phonons with their ground state (20 atoms, 180 k-points): 4.2 min on 16 vCPUs (AMD EPYC).", "pydefect, finite-size charge corrections, 10 runs: 2 to 3 s each on 4 vCPUs (Intel Xeon), summing to 23 s.", "Its runs, timed or not, include those on the perfect crystal, and the semilocal search for the defect's structures."]}}